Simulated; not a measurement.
{"formula": "SrMoON2", "space_group": "P1", "property": "effective masses", "method": {"name": "r²SCAN without spin–orbit coupling or phonons, as the bare bands' conductivity masses, averaged over each edge's carriers at 300 K", "program": "The DFT code and BoltzTraP2 26.3.1", "known_error": "In our tests against HSE06 with spin–orbit coupling, r²SCAN's mean masses were 8% off for the electrons of 12 semiconductors and 13% off for the holes of nine, which were mostly too light."}, "notes": ["A carrier's mass is the harmonic mean over directions.", "The distance to the next band is the least at one k-point, among the states within 0.1 eV of the edge.", "The remaining notes are on the crystal's structure and ground state.", "The gap in r²SCAN is typically 20 to 30% too narrow, by our tests."], "values": {"electron_mass_mₑ": 1.2, "electron_masses_by_direction_mₑ": {"at 22° from a": 0.59, "at 21° from [1−1−1]": 1.2, "at 25° from the normal to the ac plane": 22}, "electron_density_of_states_mass_mₑ": 2.6, "effective_density_of_conduction_states_at_300_K_per_cm3": 1e+20, "conduction_bottom_at": "Γ", "distance_to_the_next_conduction_band_eV": 0.32, "hole_mass_mₑ": 1.3, "hole_masses_by_direction_mₑ": {"at 23° from the normal to the bc plane": 0.79, "at 30° from [01−1]": 1.1, "at 4° from [111]": 5.2}, "hole_density_of_states_mass_mₑ": 1.7, "effective_density_of_valence_states_at_300_K_per_cm3": 5.3e+19, "valence_top_at": "Γ", "distance_to_the_next_valence_band_eV": 0.16}, "structure": {"cell": {"a": 5.609, "b": 5.685, "c": 9.839, "alpha": 75.33, "beta": 74, "gamma": 61.17}, "sites": [["Sr", "1a", 0, 0, 0], ["Sr", "1a", 0.228, 0.2841, 0.2435], ["Sr", "1a", 0.4872, 0.5437, 0.4799], ["Sr", "1a", 0.7428, 0.7708, 0.7432], ["Mo", "1a", 0.1072, 0.1617, 0.6083], ["Mo", "1a", 0.3952, 0.3865, 0.8533], ["Mo", "1a", 0.6302, 0.6259, 0.103], ["Mo", "1a", 0.8351, 0.9329, 0.367], ["O", "1a", 0.2409, 0.7508, 0.2723], ["O", "1a", 0.2714, 0.1744, 0.7846], ["O", "1a", 0.4901, 0.0067, 0.0406], ["O", "1a", 0.775, 0.7118, 0.2703], ["N", "1a", 0.0112, 0.4991, 0.5287], ["N", "1a", 0.2674, 0.6978, 0.7444], ["N", "1a", 0.468, 0.5324, 0.0038], ["N", "1a", 0.5165, 1.0069, 0.5044], ["N", "1a", 0.7382, 0.2445, 0.2459], ["N", "1a", 0.7605, 0.2203, 0.7693], ["N", "1a", 0.9718, 0.5125, 0.0023], ["N", "1a", 0.9976, 0.0334, 0.498]], "relaxed_in": "r²SCAN", "starting_structure": "a calculated one from the Open Quantum Materials Database"}, "ground_state": {"method": "r²SCAN", "program": "dft", "energy_above_hull_meV_per_atom": 0, "magnetic_order": "none"}, "run_times": {"this_property": ["r²SCAN single point with band energies, 5 runs (20 atoms, 32 k-points): from 20 s (bands at 114 k-points) to 44 s (bands at 320 k-points) on 16 vCPUs (AMD EPYC), summing to 2.7 min.", "r²SCAN single point with band energies (20 atoms, 32 k-points, bands at 1 k-point): 14 s on 4 vCPUs (AMD EPYC).", "BoltzTraP2, band interpolation and Boltzmann transport (20 atoms, 5 bands, 652 irreducible k-points): 9 s on 4 vCPUs (AMD EPYC).", "Together these used 45 vCPU-minutes."]}}